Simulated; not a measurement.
{"material": "amorphous SiO₂/largely crystalline HfO₂ with an oxide layer of 75% Tc and 25% Ge", "family": "dipole layers between amorphous silica and largely crystalline hafnia", "design": {"dopant": "Ge", "codopant": "Tc", "share": 75}, "added_cations_1e14_per_cm2": {"Ge": 1.81, "Tc": 5.44}, "method": "Learned potentials made this structure. NEP89 quenched the two films, and PET-MAD relaxed them, and then, with every mass set to 25 u, melted the middle of the stack at 5000 K, held it at 3200 K for 4.5 ps, cooled it to 1400 K in 9 ps and then to 100 K, and relaxed it. r²SCAN at 500 eV (PAW, Γ point, dipole correction) then relaxed it for up to 12 steps, towards 0.12 eV/Å. Atoms tagged 0 stayed where the potentials put them, and those tagged 2 moved as one body. The undoped stacks' and crystalline oxides' values were calculated beforehand in the DFT code, with the same PAW files. A threshold shift is the vacuum step of a blank, which is the same stack with a layer of HfO₂, less this stack's. In trials with Tc alone, no chain of bonds joined the silica to the hafnia in 8 of 11 cells. The shift of such a cell is that of two separate faces with the oxide between them, and not of a bonded gate stack.", "check_against_measurements": "This method missed its check: for six elements, differences between mean shifts were 0.32 V off, where 0.25 was allowed and predicting no change gives 0.44. That supports a large change's direction, and not its size. The other quantities are unchecked. No measured shift was compared for Ge. No measured shift was compared for Tc.", "limits": "There is no silicon channel, gate metal or fixed charge, and the layer was put at the interface by hand. The potentials have no explicit long-range electrostatics. PET-MAD's energies favour large dipoles more than r²SCAN's do, so it probably exaggerates differences between layers. The slab's free faces can set its gap. The melt's height is fixed by an assumed volume for each oxide, which the added thickness mostly repeats.", "note": "This is one small glass. Its step scatters from glass to glass by 0.6 to 1.2 V, depending on the layer, so only the mean of many is a prediction. A state's shares are as the DFT code divides it among the atoms, and another division would give other shares.", "zero_of_the_shifts": "The blank only adds HfO₂ to HfO₂, which should shift nothing, yet its vacuum step lies 0.26 ± 0.05 V from that of the stack with no layer, for an unknown cause. So the zero of these shifts is unsure by about that much, and those from the blank were mostly more negative than the measured ones.", "left_out_of_the_mean_because": "the gap was under 0.2 eV", "r2SCAN": {"vacuum_step_hafnia_less_silica_eV": -3.529, "slab_gap_eV": 0.037, "highest_filled_state_shares": {"O": 0.96, "Si": 0.03, "Hf": 0.0, "Ge": 0.0, "Tc": 0.01}, "lowest_empty_state_shares": {"O": 0.46, "Si": 0.0, "Hf": 0.03, "Ge": 0.0, "Tc": 0.51}, "threshold_shift_V": 1.605, "largest_force_left_eV_per_angstrom": 0.724, "dopants": {"Ge": {"effective_coordination_number": 3.96, "oxygen_bond_angstrom": 1.746, "share_of_its_oxygens_on_Si": 0.25, "share_of_its_oxygens_on_Hf": 0.62}, "Tc": {"effective_coordination_number": 4.04, "oxygen_bond_angstrom": 1.738, "share_of_its_oxygens_on_Si": 0.04, "share_of_its_oxygens_on_Hf": 0.56}}, "Si_O_Si_bridges": 44, "oxygens_on_one_Si": 8, "O_O_bonds": 0}, "structure_from_the_learned_potentials": {"cell_angstrom": [10.5, 10.5, 32.0], "elements": "O O O O O Si O Si O O O O Si O Si O Si O Si O O O O Si O Si Si Si O Si O O O Si O Si Si O Si Si O O Si O O Si O Si O O O O O O O Si Si O O O O Si O O O O O O Si O O Si O O O O Hf O Hf Hf Hf Hf O O O O O O O Hf O O O O O O Hf O Hf Hf O O O O O O Hf O O O O Hf O Hf O O O Hf O Hf O O O O Hf O O O O O Hf Hf Hf O O Hf Hf O O Hf O Hf Hf Hf O Ge O O O Tc O O O Ge Tc O O O Tc Tc O O O O O O O O Tc O O O Tc O O O O", "tags": "111010001010100110011111111010010001111111010010001100111010000001000010112111222221212221211121221211112122112121212222221122122212111112112112111111111111111111111111111111111", "positions_angstrom": [[4.234, 1.756, 10.661], [2.469, 7.724, 10.09], [5.949, 5.819, 11.65], [7.817, 4.798, 8.21], [0.01, 4.137, 12.404], [1.522, 1.25, 6.459], [5.402, 3.393, 7.953], [4.64, 0.647, 6.59], [8.905, 5.473, 15.448], [2.52, 8.545, 5.639], [4.14, 4.766, 9.942], [1.077, 5.396, 6.94], [4.544, 0.445, 9.743], [9.558, 6.74, 8.171], [8.636, 4.002, 7.053], [9.561, 0.92, 9.53], [2.027, 7.043, 11.488], [3.071, 0.876, 6.345], [10.462, 2.067, 8.812], [4.132, 8.354, 14.556], [1.631, 8.01, 12.707], [7.64, 6.83, 9.915], [4.252, 1.742, 13.459], [9.888, 5.395, 11.624], [10.052, 1.671, 12.034], [1.372, 9.605, 12.632], [3.324, 7.791, 15.78], [1.106, 8.886, 6.356], [8.594, 6.151, 12.281], [4.436, 5.568, 5.958], [0.708, 10.421, 5.896], [0.654, 2.907, 10.022], [4.964, 9.688, 5.956], [10.241, 6.297, 6.751], [1.336, 2.779, 5.853], [6.708, 9.782, 11.751], [4.48, 5.199, 11.467], [8.183, 10.367, 11.441], [3.753, 2.406, 12.12], [9.634, 0.417, 11.097], [3.273, 6.145, 11.964], [9.343, 4.868, 10.19], [2.011, 4.146, 6.486], [0.348, 9.854, 11.372], [1.316, 8.785, 7.983], [4.153, 4.334, 8.437], [2.13, 2.572, 12.119], [5.995, 3.208, 6.428], [0.04, 7.7, 5.973], [4.352, 5.691, 7.578], [0.634, 6.307, 11.19], [0.659, 10.098, 14.015], [7.597, 3.036, 6.323], [9.241, 5.176, 6.084], [3.121, 10.164, 9.567], [0.622, 2.826, 11.655], [7.263, 6.737, 11.498], [9.753, 3.099, 7.794], [6.885, 8.196, 11.969], [5.626, 4.54, 5.564], [3.855, 8.33, 7.878], [4.02, 8.399, 6.248], [4.667, 7.1, 5.512], [5.421, 1.825, 5.824], [1.115, 1.322, 8.004], [5.714, 10.084, 10.472], [2.792, 3.655, 7.839], [5.012, 0.698, 8.174], [2.661, 8.774, 8.9], [3.067, 4.83, 5.444], [4.45, 3.846, 12.275], [8.626, 5.834, 9.139], [6.152, 5.541, 15.648], [5.639, 0.034, 22.957], [2.143, 1.957, 26.555], [7.626, 2.441, 15.958], [3.68, 6.155, 18.052], [7.821, 10.253, 20.699], [7.393, 8.354, 26.128], [2.141, 5.768, 25.033], [0.392, 8.356, 26.131], [0.393, 3.104, 26.13], [7.393, 6.881, 24.74], [5.979, 0.307, 16.079], [0.392, 9.606, 24.546], [3.726, 2.493, 20.459], [0.393, 1.633, 24.74], [5.644, 7.21, 26.554], [0.393, 4.356, 24.548], [4.277, 10.334, 13.921], [9.14, 9.648, 26.501], [3.636, 2.57, 17.259], [6.148, 2.102, 18.304], [9.291, 1.875, 19.836], [9.142, 1.957, 26.554], [4.132, 5.079, 20.876], [3.893, 8.354, 26.131], [7.392, 1.632, 24.74], [0.254, 7.675, 22.658], [5.642, 5.768, 25.032], [0.29, 7.25, 20.78], [5.918, 5.603, 22.888], [6.844, 2.058, 21.173], [8.178, 4.18, 18.447], [2.142, 7.208, 26.556], [9.545, 5.876, 22.947], [5.641, 0.519, 25.03], [9.142, 7.208, 26.556], [4.693, 7.475, 19.566], [5.139, 3.013, 22.739], [3.89, 4.354, 24.549], [3.822, 9.293, 22.516], [7.392, 9.605, 24.544], [10.307, 0.3, 18.514], [3.89, 9.604, 24.547], [3.065, 0.329, 15.5], [2.14, 9.649, 26.504], [2.142, 0.519, 25.031], [0.393, 6.882, 24.741], [9.142, 0.52, 25.029], [5.642, 1.958, 26.555], [5.642, 4.4, 26.506], [6.7, 4.475, 20.702], [8.878, 0.583, 22.813], [7.392, 3.104, 26.131], [3.892, 1.632, 24.741], [1.311, 2.001, 18.753], [3.892, 6.881, 24.744], [7.39, 4.355, 24.547], [2.139, 4.399, 26.507], [7.219, 9.324, 22.462], [9.143, 5.769, 25.031], [3.41, 3.925, 22.307], [5.586, 9.996, 18.708], [10.221, 8.864, 18.482], [5.729, 6.346, 20.989], [2.231, 1.119, 20.949], [9.142, 4.398, 26.504], [2.55, 0.444, 22.775], [5.331, 3.369, 19.671], [5.643, 9.65, 26.504], [0.108, 4.272, 22.387], [6.891, 3.774, 22.601], [3.892, 3.104, 26.132], [8.92, 3.077, 22.354], [1.504, 10.109, 15.552], [6.094, 10.312, 13.111], [0.672, 0.128, 20.353], [10.183, 6.16, 18.357], [4.142, 9.182, 18.827], [8.336, 0.421, 17.718], [7.72, 6.608, 17.776], [2.189, 4.68, 18.301], [0.601, 7.546, 19.117], [8.743, 5.536, 19.246], [7.752, 6.649, 20.241], [0.488, 0.404, 16.709], [7.537, 7.88, 15.226], [2.068, 3.086, 17.568], [8.463, 1.363, 21.253], [4.248, 8.121, 17.222], [9.762, 4.754, 20.483], [1.943, 5.322, 22.87], [2.219, 8.198, 22.714], [2.868, 10.196, 12.517], [2.913, 10.135, 18.17], [3.242, 6.205, 16.135], [5.079, 4.809, 18.418], [7.586, 6.376, 15.987], [3.598, 9.899, 20.565], [2.286, 7.448, 18.848], [5.642, 8.117, 22.02], [7.006, 1.294, 16.983], [1.604, 2.903, 21.89], [1.832, 8.416, 16.004], [1.222, 3.194, 16.141], [8.995, 8.502, 22.662]]}, "structure_after_r2SCAN": {"cell_angstrom": [10.5, 10.5, 32.0], "elements": "O O O O O Si O Si O O O O Si O Si O Si O Si O O O O Si O Si Si Si O Si O O O Si O Si Si O Si Si O O Si O O Si O Si O O O O O O O Si Si O O O O Si O O O O O O Si O O Si O O O O Hf O Hf Hf Hf Hf O O O O O O O Hf O O O O O O Hf O Hf Hf O O O O O O Hf O O O O Hf O Hf O O O Hf O Hf O O O O Hf O O O O O Hf Hf Hf O O Hf Hf O O Hf O Hf Hf Hf O Ge O O O Tc O O O Ge Tc O O O Tc Tc O O O O O O O O Tc O O O Tc O O O O", "tags": "111010001010100110011111111010010001111111010010001100111010000001000010112111222221212221211121221211112122112121212222221122122212111112112112111111111111111111111111111111111", "positions_angstrom": [[4.256, 1.736, 10.677], [2.453, 7.731, 10.103], [6.027, 5.869, 11.684], [7.817, 4.798, 8.21], [-0.106, 4.019, 12.419], [1.522, 1.25, 6.459], [5.402, 3.393, 7.953], [4.64, 0.647, 6.59], [8.327, 6.096, 15.924], [2.52, 8.545, 5.639], [4.181, 4.756, 9.963], [1.077, 5.396, 6.94], [4.531, 0.436, 9.718], [9.558, 6.74, 8.171], [8.636, 4.002, 7.053], [9.508, 0.96, 9.556], [2.064, 6.96, 11.458], [3.071, 0.876, 6.345], [10.462, 2.067, 8.812], [3.787, 8.307, 14.669], [1.478, 7.876, 12.654], [7.665, 6.847, 9.924], [4.16, 1.67, 13.438], [9.93, 5.323, 11.603], [10.22, 1.525, 12.053], [1.031, 9.433, 12.583], [2.879, 7.659, 15.764], [1.106, 8.886, 6.356], [8.705, 6.185, 12.271], [4.436, 5.568, 5.958], [0.708, 10.421, 5.896], [0.652, 2.896, 10.032], [4.964, 9.688, 5.956], [10.241, 6.297, 6.751], [1.336, 2.779, 5.853], [6.618, 9.791, 11.757], [4.571, 5.21, 11.472], [7.989, 10.649, 11.568], [3.785, 2.446, 12.094], [9.504, 0.419, 11.101], [3.394, 6.202, 11.978], [9.327, 4.852, 10.186], [2.011, 4.146, 6.486], [-0.011, 9.627, 11.339], [1.316, 8.785, 7.983], [4.153, 4.334, 8.437], [2.183, 2.719, 12.102], [5.995, 3.208, 6.428], [0.04, 7.7, 5.973], [4.352, 5.691, 7.578], [0.802, 6.026, 11.149], [0.237, 9.825, 13.966], [7.597, 3.036, 6.323], [9.241, 5.176, 6.084], [3.102, 10.167, 9.583], [0.648, 2.787, 11.651], [7.357, 6.772, 11.51], [9.753, 3.099, 7.794], [7.074, 8.26, 11.982], [5.626, 4.54, 5.564], [3.855, 8.33, 7.878], [4.02, 8.399, 6.248], [4.667, 7.1, 5.512], [5.421, 1.825, 5.824], [1.115, 1.322, 8.004], [5.678, 10.028, 10.437], [2.792, 3.655, 7.839], [5.012, 0.698, 8.174], [2.661, 8.774, 8.9], [3.067, 4.83, 5.444], [4.568, 3.844, 12.296], [8.626, 5.834, 9.139], [5.583, 5.944, 16.118], [4.575, -0.989, 23.014], [1.026, 0.985, 26.609], [6.734, 2.539, 15.76], [2.834, 5.991, 18.038], [6.802, 9.158, 20.858], [6.276, 7.382, 26.182], [1.024, 4.796, 25.087], [-0.725, 7.383, 26.185], [-0.724, 2.132, 26.184], [6.276, 5.909, 24.794], [5.354, 0.196, 15.851], [-0.725, 8.634, 24.6], [2.804, 1.804, 20.538], [-0.724, 0.661, 24.794], [4.527, 6.237, 26.608], [-0.724, 3.384, 24.602], [3.916, 10.265, 13.868], [8.023, 8.676, 26.556], [2.733, 2.268, 17.628], [5.406, 1.821, 18.155], [8.293, 0.793, 19.974], [8.024, 0.985, 26.608], [2.884, 4.423, 20.878], [2.776, 7.382, 26.185], [6.274, 0.66, 24.794], [-0.882, 6.68, 22.652], [4.525, 4.796, 25.086], [-1.01, 6.845, 20.661], [4.688, 4.569, 22.872], [5.805, 0.99, 21.319], [7.349, 3.859, 18.61], [1.025, 6.236, 26.61], [8.489, 4.898, 22.973], [4.524, -0.453, 25.084], [8.025, 6.235, 26.61], [3.885, 7.056, 19.634], [4.044, 2.008, 22.879], [2.773, 3.382, 24.603], [2.716, 8.259, 22.597], [6.275, 8.633, 24.598], [9.584, -0.085, 18.302], [2.773, 8.632, 24.601], [2.612, 0.302, 15.397], [1.023, 8.677, 26.558], [1.025, -0.453, 25.085], [-0.724, 5.91, 24.795], [8.025, -0.453, 25.083], [4.525, 0.986, 26.609], [4.525, 3.428, 26.56], [5.398, 3.417, 20.691], [7.948, -0.346, 22.888], [6.275, 2.132, 26.185], [2.776, 0.66, 24.795], [-0.058, 2.116, 18.497], [2.775, 5.908, 24.798], [6.273, 3.383, 24.601], [1.022, 3.427, 26.561], [6.066, 8.219, 22.581], [8.026, 4.796, 25.086], [2.47, 3.214, 22.406], [4.978, 9.676, 19.0], [9.369, 8.478, 18.285], [4.612, 5.415, 20.882], [1.523, 0.371, 21.153], [8.025, 3.425, 26.558], [1.446, -0.574, 22.879], [4.058, 2.781, 19.326], [4.526, 8.678, 26.558], [-0.929, 3.263, 22.467], [5.75, 2.793, 22.595], [2.775, 2.131, 26.186], [7.848, 2.16, 22.336], [1.107, 9.978, 15.467], [5.757, 10.103, 13.07], [0.178, -0.26, 19.96], [9.448, 5.624, 18.424], [3.53, 8.862, 18.994], [7.753, 0.466, 17.335], [7.074, 6.547, 18.469], [1.311, 4.491, 18.049], [-0.338, 7.163, 19.07], [8.068, 5.062, 19.504], [6.828, 5.603, 20.691], [0.09, 0.19, 16.698], [6.877, 8.414, 16.298], [1.11, 2.87, 17.458], [7.373, 0.283, 21.339], [3.627, 7.895, 17.356], [9.124, 4.079, 20.576], [0.845, 4.474, 22.972], [1.078, 7.23, 22.632], [2.464, 10.182, 12.536], [2.407, 9.928, 18.333], [2.711, 6.07, 16.077], [4.187, 4.667, 18.718], [6.969, 6.764, 16.661], [2.835, 9.209, 20.742], [1.376, 7.115, 18.925], [4.482, 7.052, 22.166], [6.318, 1.259, 16.733], [0.728, 2.052, 22.098], [1.418, 8.32, 16.01], [0.574, 2.89, 15.897], [7.906, 7.538, 22.869]]}, "run_times": ["melt and quench of 2 cells with the learned potential PET-MAD, 64 runs (177 atoms): 2,318 to 9,558 s each on 4 vCPUs (AMD EPYC, Intel Xeon).", "r²SCAN relaxation, 124 runs (177 atoms): 171 to 2,116 s each on 16 vCPUs (AMD EPYC, Intel Xeon).", "HSE06 single point, 3 runs (177 atoms): 938 to 993 s each on 16 vCPUs (AMD EPYC)."]}